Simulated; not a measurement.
{"material": "amorphous Al₆₅Si₃₅ oxynitride with 18% N", "nominal_atomic_percent": {"Al": 25.62, "N": 10.9, "O": 49.67, "Si": 13.8}, "how_its_cells_were_made": "The learned potential PET-MAD-S 1.6 cooled 6 melts of about 101 atoms (starting temperature 3900 to 4300 K) at 85 to 95 K/ps, with its pressure corrected to DFT's, to 45% of their starting temperature, and then to 300 K in a few ps. VASP, in r²SCAN+rVV10 without spin, then relaxed each glass's atoms and volume at 0 K. Springs kept the hot anions from pairing. So fast a quench leaves more disorder than a real glass has, and the composition may really crystallise or unmix.", "cell": "Number 2 of 6. One cell's values scatter about the glass's.", "atoms_in_the_cell": {"Al": 27, "N": 11, "O": 52, "Si": 14}, "structure": {"method": "A learned potential's quench, last relaxed in r²SCAN+rVV10 by our DFT code.", "cubic_cell_side_angstrom": 10.525, "positions_angstrom": {"Al": [[4.53, 3.12, 4.62], [8.15, 4.22, 0.4], [1.07, 2.3, 7.75], [1.97, 7.84, 9.95], [2.23, 6.85, 1.9], [4.87, 8.11, 1.14], [4.36, 8.01, 4.37], [10.32, 9.63, 0.92], [6.31, 8.38, 7.24], [8.17, 1.8, 4.67], [0.17, 6.76, 7.69], [0.2, 0.92, 5.36], [8.14, 4.42, 3.44], [8.67, 10.14, 7.12], [7.61, 6.99, 2.24], [2.97, 5.1, 8.2], [4.2, 0.47, 2.54], [8.01, 6.21, 8.0], [6.11, 1.08, 7.77], [10.05, 2.29, 2.29], [3.66, 0.24, 7.91], [9.71, 1.3, 9.84], [2.2, 4.27, 2.72], [4.99, 5.63, 2.97], [1.31, 8.53, 5.7], [1.46, 1.75, 0.7], [7.47, 8.63, 10.15]], "N": [[4.8, 0.62, 6.57], [2.55, 9.35, 8.23], [0.88, 6.96, 0.65], [9.82, 3.23, 7.5], [5.52, 1.42, 1.64], [2.03, 6.76, 8.35], [10.25, 0.94, 1.02], [4.99, 1.16, 9.3], [0.32, 4.53, 5.06], [9.35, 5.89, 6.79], [5.83, 8.74, 5.43]], "O": [[2.82, 1.81, 8.21], [0.27, 8.56, 7.25], [0.88, 9.38, 9.98], [5.28, 3.96, 5.92], [7.03, 10.29, 10.41], [1.21, 10.02, 4.72], [6.55, 7.66, 0.78], [2.38, 0.31, 2.37], [0.27, 9.17, 2.48], [4.78, 8.26, 8.08], [6.57, 6.3, 6.79], [9.7, 6.68, 9.15], [4.7, 6.16, 4.73], [2.5, 8.17, 3.21], [3.03, 8.1, 5.9], [4.98, 3.77, 3.03], [3.33, 7.58, 0.51], [9.56, 10.4, 8.71], [7.23, 2.72, 3.35], [3.39, 5.41, 2.09], [9.05, 3.69, 1.94], [3.1, 2.05, 0.37], [8.62, 6.0, 0.88], [0.82, 0.51, 7.23], [7.85, 4.71, 9.02], [6.96, 0.27, 4.57], [8.58, 2.63, 9.91], [2.84, 3.81, 4.41], [6.8, 5.56, 2.93], [1.19, 5.71, 2.99], [1.34, 2.19, 5.75], [9.81, 1.6, 3.87], [3.81, 4.0, 9.24], [9.12, 5.96, 3.55], [8.47, 8.89, 5.86], [4.63, 9.84, 0.95], [9.06, 0.92, 6.02], [8.4, 3.69, 5.15], [7.71, 8.42, 3.27], [0.5, 7.25, 4.99], [4.36, 9.76, 3.84], [2.01, 4.05, 7.13], [4.93, 7.42, 2.73], [7.44, 7.8, 8.59], [7.01, 10.1, 7.67], [7.18, 2.43, 7.66], [4.06, 5.99, 7.17], [4.62, 1.46, 4.16], [0.75, 2.09, 9.53], [6.55, 3.8, 0.92], [9.07, 8.43, 0.46], [1.22, 2.96, 2.05]], "Si": [[9.84, 6.9, 0.22], [3.74, 2.4, 9.46], [5.62, 0.47, 0.26], [6.09, 2.88, 2.14], [1.65, 9.58, 3.13], [5.24, 0.04, 5.05], [5.26, 5.56, 6.16], [1.67, 3.74, 5.56], [8.36, 3.24, 8.37], [0.82, 9.79, 8.31], [3.29, 7.85, 7.57], [0.08, 5.97, 4.16], [7.36, 9.06, 4.7], [9.55, 4.34, 6.21]]}}, "density": {"method": "The volume that VASP's r²SCAN+rVV10 gave after the learned potential's quench.", "known_error": "It was 4% from the measured density (root mean square) in 45 oxide glasses and dense films.", "g_per_cm3": 3.0}, "thermal_conductivity": {"method": "Calculated by the harmonic theory of Allen and Feldman, in r²SCAN+rVV10 without spin, by our plane-wave PAW DFT code. That relaxed the cell's atoms again at its volume, to 0.003 eV/Å, and found its force constants by perturbation theory, at 500 eV and Γ. They were interpolated to 4×4×4 wavevectors, with the long-ranged forces of the Born charges. A mode's diffusivity sums its couplings to the others by the heat flux, and we gave that sum's delta function a Gaussian's standard deviation of 1.5 meV, which is four spacings of the lower half of the modes. The modes have Bose–Einstein statistics, and the structure is frozen at every temperature. Anharmonicity, the long free paths of sound waves, any electrons' heat and a film's interfaces are left out.", "known_error": "It usually reads low, and it failed its check on films. For about 55 bulk oxide glasses at room temperature, it gave a median 0.8 of the measured value, and 0.65 to 1.1 for eight in ten. About a quarter of those were measured as diffusivities, which we multiplied by our own heat capacities. For 19 oxide and nitride films the median was 0.8 too, but that range was 0.5 to 1.6, and it predicted the changes between one laboratory's films no better than assuming none. In–Zn and In–Ga–Zn oxides read 0.45 to 0.75, and no oxide of Hf or Zr could be checked. Other temperatures are nearly unchecked, and the cold values can be much lower still, as Si₃N₄'s was at 100 K.", "at_300_k_w_per_m_k": 1.27, "along_x_y_and_z_at_300_k_w_per_m_k": [1.21, 1.33, 1.27], "by_temperature_w_per_m_k": {"100 K": 0.487, "150 K": 0.77, "200 K": 0.988, "250 K": 1.15, "300 K": 1.27, "400 K": 1.43, "500 K": 1.52, "600 K": 1.58}}, "dielectric_response": {"method": "Perturbation theory in r²SCAN+rVV10 by our DFT code, on a shifted 2×2×2 mesh, with the ions' part from the harmonic modes at Γ. One soft mode can dominate that part in a cell.", "known_error": "These weren't themselves checked against measurements. In 356 oxide cells both constants were a median 2% above those of a method in VASP, whose static constant erred by about 25% against measured oxides. That one was 1.6 to 1.8 times too high for five of nine films with much La or Zr, and only 0.4 to 0.6 of the four highest measured constants, those of Nb₂O₅, SrTa₂O₆, LaLuO₃ and a bismuth borate.", "electronic_dielectric_constant": 2.92, "static_dielectric_constant": 8.38, "mean_born_charges_e": {"Al": 2.82, "N": -2.12, "O": -1.85, "Si": 3.11}}, "run_times": ["r²SCAN+rVV10 relaxation, perturbation theory with a field and Allen–Feldman sums in our DFT code (104 atoms): 333 s on 16 vCPUs (AMD EPYC)."]}